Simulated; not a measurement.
{"film": "amorphous Nb₂O₅", "guest": "Ga", "method": "Plane-wave PAW DFT in our DFT code, at Γ, in fixed periodic cells with one added atom of the guest. Many starts were proposed by a learned potential, and r²SCAN found every structure here, with a cutoff of 330 eV, coarse grids and a held total spin. Energies are single points at those structures, with a free spin and the program's search for lower electronic states, in r²SCAN, r²SCAN+rVV10 and PBEsol at 570 eV, and in HSE06 and DD-PBE0 at 510 eV. (The cutoffs are smooth, and the program's warnings quote their upper ends, 10% higher.) Another method may prefer another site, spin or path than r²SCAN's. DD-PBE0 is PBE0 with 1/ε∞ of exact exchange, here 0.21. A full shell with a wide gap was tested for a magnetic state only in r²SCAN. There is no spin–orbit coupling, and no thermal or zero-point term. A cell's highest filled and lowest empty Kohn–Sham levels are given where they lie at the guest, shifted for its images, which can put them outside the gap.", "cells": "The film is modelled by 6 periodic cells, with no surface, which were chosen from 8 for a low energy and a wide gap. First the learned potential PET-MAD-S 1.6 quenched them from the melt at a median rate of about 60 K/ps, with springs to keep hot anions from pairing. r²SCAN, in an earlier build of our DFT code, then aged each by keeping whichever of over 100 local disturbances lowered it, and r²SCAN+rVV10 relaxed it to zero stress. This record uses 2 of them.", "check_against_measurements": "We found no measured energy of solution or charge level to check these against. Ten ions' bonds in silica, two silicate glasses and As₂Se₃ were a mean of 3.7% from those in X-ray absorption, and mostly too long, which missed our mark of 3%. The measured ions have compensating charges nearby, which these lack, and six are in a glass of another composition.", "known_errors": "Cells scatter by a median 0.14 eV, and in 10 trials another seed's first search moved the stablest energy by a mean of 0.15 eV (each about 6% of a typical one), and at worst by 0.65 eV. In cells four times as large, 9 energies at charge +1 moved by a mean of 0.02 eV (about 1%), 16 at +2 by 0.10 eV (2%), and 10 at higher charges by 0.25 eV (5%), and at worst by 0.53 eV. About a tenth of charged sites have a potential that is centred away from the guest, and can be further off. VASP's r²SCAN, at the same structures, differed from 21 energies of solution by a mean of 0.04 eV (1.5%). A search twice as hard found a site over 0.1 eV lower for 16 of 81 charges, and ended that much higher for 3. Real films have rarer and deeper sites, and other defects, than a few small cells do, and their density may differ.", "film_alone": {"atoms_in_a_cell": {"Nb": 30, "O": 75}, "density_g_per_cm3": 4.68, "r²SCAN_permittivity_at_Γ_as_a_median_of_three_cells": {"static": 28.26, "optical": 4.8}, "gap_at_Γ_eV": {"r²SCAN": 3.12, "r²SCAN+rVV10": 3.12, "PBEsol": 2.72, "HSE06": 4.12, "DD-PBE0": 4.53}}, "definitions": "An energy of solution is that of moving one atom from its own crystal (orthorhombic (α) Ga, relaxed in each semilocal method on a dense mesh), or from the vacuum, to the lowest site found in a cell. Any electrons go to or from the middle of that method's gap. A real contact sets another Fermi level, and each eV higher adds the charge × 1 eV, so a negative energy needn't mean that the metal dissolves. A charge is the whole cell's, and needn't be the guest's oxidation state. Its images are corrected by Kumagai and Oba's scheme. Charges from 0 to +3 were tried. A learned potential relaxed over 100 starts in a cell, in its voids and its bonds, and at each charge r²SCAN relaxed the lowest few and some others. In cell 1 r²SCAN also started from low sites found there for Ni, Pt and Fe. In cell 2 r²SCAN also started from low sites found there for Mn, Fe and Mo. The guest replaces no atom, so a slow reaction with the film could end lower. A charge has values only if r²SCAN leaves no loose electron, hole or spin in the film in at least half of the cells, though the film's own bonds may take up or give a pair of electrons. A level under 0 or over the gap lies in a band. Two of the film's atoms count as bonded up to 0.33 Å over their covalent radii's sum, unless both are Si, Ge, B or P and they share two or more N, O or C neighbours. A bond is listed as broken or made only if their distance also changes by over 0.5 Å, and a metal's contacts with metals, Si or Ge aren't listed.", "stablest_charge_at_mid-gap": {"r²SCAN": "+3", "r²SCAN+rVV10": "+3", "PBEsol": "+3", "HSE06": "+3", "DD-PBE0": "+3"}, "its_mean_energy_of_solution_eV": {"from_its_crystal": {"r²SCAN": -3.61, "r²SCAN+rVV10": -3.78, "PBEsol": -3.39}, "from_the_free_atom": {"r²SCAN": -6.45, "r²SCAN+rVV10": -6.81, "PBEsol": -6.45, "HSE06": -6.78, "DD-PBE0": -6.56}}, "references'_moments_μB": {"the_free_atom": 1.0}, "mean_charge_levels_over_the_valence_edge_eV": {"r²SCAN": {"+3/+1": 2.82, "+1/0": 3.18}, "r²SCAN+rVV10": {"+3/+1": 2.82, "+1/0": 3.16}, "PBEsol": {"+3/+1": 2.52, "+1/0": 2.93}, "HSE06": {"+3/+1": 3.51, "+1/0": 4.03}, "DD-PBE0": {"+3/+1": 3.64, "+1/0": 4.17}}, "methods_agree_on": {"the_stablest_charge": true, "the_sign_from_its_crystal": true, "the_sign_from_the_free_atom": true}, "by_charge": {"0": {"mean_from_its_crystal_eV": {"r²SCAN": 0.51, "r²SCAN+rVV10": 0.33, "PBEsol": 0.5}, "mean_from_the_free_atom_eV": {"r²SCAN": -2.33, "r²SCAN+rVV10": -2.7, "PBEsol": -2.57, "HSE06": -1.92, "DD-PBE0": -1.91}, "r²SCAN_lowest_sites": {"cell 1": {"from_its_crystal_eV": 0.5, "film's_bonds_changed": "none", "neighbours_Å": "O 2.14, O 2.25", "guest's_Bader_charge_e": 0.87, "cell's_moment_μB": 1.0, "atoms_within_3.6_Å_of_the_guest_xyz": "O -0.75 0.88 1.79; O -2.16 -0.56 0.25; O -1.30 1.43 -1.79; O 0.59 -1.68 2.04; O 0.47 3.03 -0.49; O 1.63 -2.69 -0.43; Nb -2.58 0.45 1.83; O -1.03 -3.09 0.43; O 2.85 1.78 0.13; Nb -0.01 -0.56 3.41; O 1.60 1.52 -2.80; Nb 0.61 -3.37 1.06"}, "cell 2": {"from_its_crystal_eV": 0.51, "film's_bonds_changed": {"broken": {"Nb–O": 2}, "made": {"Nb–O": 1}}, "neighbours_Å": "O 1.91, O 1.93, Nb 2.65", "guest's_Bader_charge_e": 0.94, "cell's_moment_μB": 1.0, "atoms_within_3.6_Å_of_the_guest_xyz": "O 1.24 0.16 -1.44; O 0.70 1.69 0.61; Nb -2.05 -1.23 1.14; O -0.24 -1.62 2.19; O -0.72 1.88 -1.94; Nb 1.13 2.18 -1.44; O -2.52 0.80 1.17; O 1.18 -2.67 -0.51; O -0.82 -0.52 -3.08; O 1.15 0.50 3.06; O -2.94 -1.46 -0.67; O 2.76 -1.26 1.56; O -1.47 -3.08 0.61; Nb 1.10 -0.85 -3.20; Nb 0.32 -3.46 0.86"}}}, "+1": {"mean_from_its_crystal_eV": {"r²SCAN": -1.11, "r²SCAN+rVV10": -1.27, "PBEsol": -1.07}, "mean_from_the_free_atom_eV": {"r²SCAN": -3.95, "r²SCAN+rVV10": -4.3, "PBEsol": -4.13, "HSE06": -3.89, "DD-PBE0": -3.82}, "r²SCAN_lowest_sites": {"cell 1": {"from_its_crystal_eV": -0.91, "charge_correction_in_that_eV": 0.06, "film's_bonds_changed": "none", "neighbours_Å": "O 2.15, O 2.25", "guest's_Bader_charge_e": 0.88, "cell's_moment_μB": 0, "highest_filled_level": {"over_the_film's_valence_edge_eV": 0.75, "share_on_the_guest": 0.53}, "atoms_within_3.6_Å_of_the_guest_xyz": "O -0.76 0.87 1.81; O -2.17 -0.55 0.23; O -1.24 1.44 -1.80; O 0.60 -1.69 2.06; O 0.49 3.05 -0.50; O 1.66 -2.68 -0.42; Nb -2.59 0.43 1.82; O -1.01 -3.06 0.41; O 2.85 1.77 0.10; Nb -0.02 -0.57 3.40; O 1.59 1.52 -2.81; Nb 0.62 -3.38 1.05"}, "cell 2": {"from_its_crystal_eV": -1.3, "charge_correction_in_that_eV": 0.11, "film's_bonds_changed": {"broken": {"Nb–O": 2}, "made": {"Nb–O": 6}}, "neighbours_Å": "O 1.83, O 1.83, O 1.86, O 1.95", "guest's_Bader_charge_e": 2.0, "cell's_moment_μB": 0, "atoms_within_3.6_Å_of_the_guest_xyz": "O 1.46 -1.11 0.02; O -0.69 0.13 -1.69; O -0.01 1.56 1.01; O -0.76 -0.87 1.58; O -2.74 0.41 0.22; Nb -0.59 0.87 2.86; Nb -2.66 -0.09 -1.62; O -2.36 -1.90 -0.98; O 0.33 3.19 -1.22; Nb 2.70 -1.93 1.08; Nb -0.64 -2.62 2.31; O 0.88 -1.66 -3.04; O 1.71 1.57 -2.74"}}}, "+3": {"mean_from_its_crystal_eV": {"r²SCAN": -3.61, "r²SCAN+rVV10": -3.78, "PBEsol": -3.39}, "mean_from_the_free_atom_eV": {"r²SCAN": -6.45, "r²SCAN+rVV10": -6.81, "PBEsol": -6.45, "HSE06": -6.78, "DD-PBE0": -6.56}, "r²SCAN_lowest_sites": {"cell 1": {"from_its_crystal_eV": -3.57, "charge_correction_in_that_eV": 0.32, "film's_bonds_changed": {"broken": {"Nb–O": 2}, "made": {"Nb–O": 5}}, "neighbours_Å": "O 1.84, O 1.86, O 1.88, O 2.01, O 2.02", "guest's_Bader_charge_e": 2.01, "cell's_moment_μB": 0, "atoms_within_3.6_Å_of_the_guest_xyz": "O 1.57 0.06 -0.96; O -0.93 1.60 -0.07; O -1.42 -1.03 -0.68; O 0.08 0.48 1.95; O 0.67 -1.81 0.62; Nb -0.98 -2.88 -0.08; Nb -1.12 2.00 2.00; O 2.80 -0.20 1.32; Nb 2.25 -2.00 -0.84; Nb 1.63 -0.86 2.55; O 0.49 -2.62 -1.75; O -1.17 1.20 -2.78; Nb -1.55 2.59 -1.62; Nb 3.42 0.84 -0.43"}, "cell 2": {"from_its_crystal_eV": -3.66, "charge_correction_in_that_eV": 0.33, "film's_bonds_changed": {"broken": {"Nb–O": 3}, "made": {"Nb–O": 5}}, "neighbours_Å": "O 1.83, O 1.86, O 1.89, O 1.97, O 2.05", "guest's_Bader_charge_e": 2.0, "cell's_moment_μB": 0, "atoms_within_3.6_Å_of_the_guest_xyz": "O 0.64 1.24 1.18; O -0.03 -0.04 -1.86; O -0.09 -1.76 0.69; O -1.94 -0.32 -0.11; O 1.98 -0.50 -0.18; Nb -2.02 -0.19 -2.02; O -1.24 -0.47 2.59; Nb 2.69 0.41 1.32; Nb 1.86 -1.07 -2.18; Nb -1.93 -2.02 1.32; O 0.96 -2.65 -1.54; Nb -0.24 1.21 3.00; O -1.68 2.18 1.77; O 1.61 0.23 3.16; O 2.51 0.75 -2.45"}}}}, "charges_with_no_value": {"+2": "In r²SCAN an electron lies in the film, away from the guest, in most or all of the cells."}, "doubts": ["Some of these results are doubtful; see the notes after them."], "notes_on_the_results": {"doubts": ["At charge 0 in cell 1, in r²SCAN, r²SCAN+rVV10, PBEsol, HSE06 and DD-PBE0, an electron lies in the film, away from the guest.", "At charge 0 in cell 1, the program questions the state or energy in HSE06 and DD-PBE0 (gap_may_close).", "At charge 0 in cell 2, in PBEsol, an electron lies in the film, away from the guest.", "At charge 0 in cell 2, a site that was lower only by the film's own settling was passed over.", "At charge 0 in cell 2, the film ends 0.14 eV lower in r²SCAN once the guest is taken out again, and that gain isn't counted.", "At charge +1 in cell 2, in r²SCAN, r²SCAN+rVV10, PBEsol and HSE06, an electron lies in the film, away from the guest.", "At charge +3 in cell 2, a site that was lower only by the film's own settling was passed over.", "At charge +3 in cell 2, the film ends 0.32 eV lower in r²SCAN once the guest is taken out again, and that gain isn't counted."]}, "run_times": ["the guest's starting places, by geometry alone, 2 runs: 5 to 6 s each on 4 vCPUs (AMD EPYC 9755).", "relaxations with a learned potential, and not DFT, 16 runs (106 atoms): 4 to 16 s each on one shared H100.", "relaxations at each charge, in r²SCAN at the searches' cutoff, in our DFT code, 2 runs (106 atoms): 72 to 75 s each on one H100.", "relaxations at each charge, in r²SCAN at the searches' cutoff, in our DFT code, 8 runs (106 atoms): 193 to 1,019 s each on 4 vCPUs (AMD EPYC 9755).", "single points in r²SCAN, then r²SCAN+rVV10, then PBEsol, with the search for lower states, in our DFT code, 8 runs (105 to 106 atoms): 90 to 480 s each on 8 vCPUs (AMD EPYC, AMD EPYC 9755, Intel Xeon).", "single points in HSE06, then DD-PBE0, with the search for lower states, in our DFT code, 2 runs (105 atoms): 14 to 19 s each on one H200.", "relaxations of the film with the guest taken out, in r²SCAN at the searches' cutoff, in our DFT code, 8 runs (105 atoms): 92 to 348 s each on 4 vCPUs (AMD EPYC 9755).", "single points in r²SCAN, with the search for lower states, in our DFT code, 8 runs (105 atoms): 67 to 374 s each on 8 vCPUs (AMD EPYC 9755).", "single points in HSE06, then DD-PBE0, with the search for lower states, in our DFT code, 6 runs (106 atoms): 15 to 35 s each on one H100.", "the free atom in r²SCAN, in our DFT code (1 atoms): 166 s on 8 vCPUs (AMD EPYC).", "the free atom in r²SCAN+rVV10, in our DFT code (1 atoms): 173 s on 8 vCPUs (AMD EPYC).", "the free atom in PBEsol, in our DFT code (1 atoms): 154 s on 8 vCPUs (AMD EPYC).", "the free atom in HSE06, in our DFT code (1 atoms): 164 s on 8 vCPUs (AMD EPYC).", "the free atom in DD-PBE0, in our DFT code (1 atoms): 389 s on 8 vCPUs (AMD EPYC 9755).", "the guest's own crystal, relaxed in r²SCAN, in our DFT code (4 atoms): 36 s on 8 vCPUs (AMD EPYC).", "the guest's own crystal, relaxed in r²SCAN+rVV10, in our DFT code (4 atoms): 31 s on 8 vCPUs (AMD EPYC).", "the guest's own crystal, relaxed in PBEsol, in our DFT code (4 atoms): 22 s on 8 vCPUs (AMD EPYC)."]}